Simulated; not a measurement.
{"formula": "K3Na2TiF9", "space_group": "P-3m1", "property": "band gap", "method": {"name": "HSE06, without phonons or spin–orbit coupling, but for the values that name the coupling", "program": "dft", "known_error": "We have no test on such crystals, and in our tests on other compounds of early transition metals HSE06 was usually wider than the measured gap, mostly an edge of absorption, by 0.4 to 1.0 eV."}, "structure": {"cell": {"a": 5.962, "c": 7.417}, "sites": [["K", "1a", 0, 0, 0], ["K", "2d", "1/3", "2/3", 0.2572], ["Na", "2d", "1/3", "2/3", 0.8253], ["Ti", "1b", 0, 0, 0.5], ["F", "3e", 0.5, 0, 0], ["F", "6i", 0.148, 0.852, 0.6459]], "relaxed_in": "r²SCAN", "starting_structure": "a calculated one from the Alexandria database"}, "values": {"band_gap_eV": 4.63, "gap_type": "direct", "valence_top_at": "Γ", "conduction_bottom_at": "Γ", "least_direct_gap_eV": 4.63, "band_gap_with_spin_orbit_eV": 4.61}, "ground_state": {"method": "r²SCAN", "program": "dft", "energy_above_hull_meV_per_atom": 34, "band_gap_eV": 3.0, "magnetic_order": "none"}, "notes_on_the_results": {"notes": ["The gap with spin–orbit coupling is HSE06's, less the 0.02 eV that the coupling takes from the gap in r²SCAN on this structure."]}, "run_times": {"this_property": ["HSE06 single point with band energies (15 atoms, 48 k-points, bands at 4 k-points): 37 s on 16 vCPUs (Intel Xeon).", "r²SCAN+SOC single point with band energies (15 atoms, 48 k-points, with a search for the band edges over many further k-points): 5 s on 16 vCPUs (AMD EPYC).", "Together these used 11 vCPU-minutes.", "Of these, the runs added for a study of the band edges with spin–orbit coupling (methods run: r²SCAN+SOC) used 80 vCPU-seconds.", "A calculation may also rest on runs that weren't added for it."]}}